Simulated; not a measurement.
{"property": "XPS core-level shifts at a defect", "host": "zinc-blende GaP", "formula": "GaP", "space_group": "F-43m", "defect": "an interstitial P", "symbol": "P_i(+1)", "charge": 1, "series": ["Core-level shifts of the host's atoms around native defects in zinc-blende GaP"], "method": "Every value is calculated by DFT, and not measured, in the plane-wave PAW program VASP 6.6.1. The cell has 216 sites, on a lattice from r²SCAN in our DFT code, with one mean-value k-point, a cutoff of 410 eV, a finer grid for the density than usual and the PAW files Ga_GW and P_GW. The Ga that gets a hole has Ga_d_GW instead, whose d shell is in the valence, both with the hole and without, but not in the relaxation or the table of atoms. The start is the lowest state of this charge in an earlier search of many sites, shapes and spins, in r²SCAN and HSE06. Its relaxation is in the meta-GGA r²SCAN, as a closed shell. That state's bonds, charges and core levels are used to choose at most three atoms, within 5.5 Å of the defect. On that structure, r²SCAN, the screened hybrid HSE06 and the GGA PBEsol give each one's binding energy as the difference of two total energies (ΔSCF), without and with a whole core hole. Its electron leaves the cell, the valence electrons relax, and the atoms and the other core electrons are held. The hole has no spin, and there is no spin–orbit coupling. Such an energy holds a constant of the PAW file, so only its shift is given, from a reference in the same supercell. Our own code aligns each cell with the perfect one by its far atoms' core levels, and takes out the potential of a charged defect's images, as Kumagai and Oba's point charges (Phys. Rev. B 89, 195205) in the crystal's calculated static permittivity. Bader charges are from critic2, with the smooth valence density summed in the whole density's basins, so they can differ from all-electron ones. The warm-ups start from neutral atoms' density, which in a charged cell draws a harmless warning from VASP's mixer (BRMIX).", "definitions": "A positive shift is to a higher binding energy. It's that between two peaks of one sample, with one Fermi level, in the limit of few defects. A defect that moves the Fermi level also moves all the peaks together, which isn't counted. A charged defect's own potential is counted, with no screening by free carriers or by a nearby defect of the other sign. The initial-state part is from the Kohn–Sham core level in the ground state, and the screening part is the rest, which is negative where the electrons screen the hole better than at the reference. The final state is the one that an SCF with a closed shell reached, and there are no satellites, widths or intensities. Few atoms lie beside a dilute defect, so a shift doesn't show that its peak could be seen. A small v is a vacancy.", "lab_check": "This method missed its lab check, whose mark was a mean miss of 25%. On 36 shifts of a host's atom with one or two known bonds changed, r²SCAN's mean miss was 0.63 eV, or 56% of the measured shifts' mean size (59% in HSE06 and 52% in PBEsol). Of the 34 that were measured at 0.3 eV or more, it gave 33 the right sign and 1 almost no shift, but it gave the smaller shift of Si–H in silicon the wrong sign. All are lines of O, C, Si, Ge or As, so no metal's line was checked, and none was measured at a lone defect in a bulk crystal. They are of the same bond at a surface, at an interface or in a film, where its strain, screening and charge differ. Our shift was too large in 13 of the 14 where our defect was charged (mostly O–H), and too small in 15 of the 22 where it was neutral. On 6 shifts between two forms of a guest, mostly in heavily doped or implanted samples, r²SCAN's mean miss was 2.55 eV (89%), with every sign right. Most of that miss is from two shifts in SiO₂ between forms of opposite charge, which it made about 2.5 times too large.", "known_error": "In our tests in r²SCAN, a cell about twice as large moved 35 shifts at 16 charged defects by a mean 0.02 eV (1.5% of their mean size) and at most 0.08, and 12 shifts at 6 neutral ones by a mean 0.04 eV (6%) and at most 0.15, at a deep defect in silicon. A cutoff of 600 eV with harder PAW files for the light elements moved 20 shifts by a mean 0.01 eV (0.7%). Like atoms' core levels in the perfect cells differ by up to 0.04 eV, and mostly by under 0.01, so a shift of under 0.1 eV means little. Searching 47 defects again, with three times the random moves, found a state that was over 0.1 eV lower at 5 of their 154 stable charges (3%), all in oxides.", "notes": ["With one k-point, atoms that should be alike beside a deep defect in silicon can differ in their places and shifts, and the most shifted of them is the one given. This host has shown the same error.", "In our tests on a few gas molecules, the frozen core of this PAW file for P made P 2p shifts about 8% larger than all-electron ΔSCF's in PySCF."], "lines": [{"line": "P 2p", "atom": "P1", "which": "part of the defect itself, on no site of P's own or sharing one", "neighbours_in_r²SCAN": "2 P at 2.19 Å and 1 Ga at 2.22 Å", "Bader_charge_in_r²SCAN_e": -0.29, "against": "the line of P in the perfect crystal", "shift_eV": {"r²SCAN": 0.69, "HSE06": 0.72, "PBEsol": 0.63}, "agreement_between_methods": "The three methods agree on the sign. They span 0.09 eV, or 13% of their mean size.", "parts_in_r²SCAN_eV": {"initial_state": 0.59, "screening": 0.1}, "alignment_and_images_included_in_r²SCAN_eV": 0.26, "reference_sites_in_r²SCAN": [{"neighbours": "4 Ga at 2.36 Å", "Bader_charge_e": -0.8}]}, {"line": "Ga 2p", "atom": "Ga4", "which": "the Ga whose bonds the defect changes most, or one of several such, which is on or near a site of its own, 2.2 Å from the nearest part of the defect", "neighbours_in_r²SCAN": "3 P at 2.22 to 2.26 Å", "Bader_charge_in_r²SCAN_e": 0.72, "against": "the line of Ga in the perfect crystal", "shift_eV": {"r²SCAN": 0.62, "HSE06": 0.66, "PBEsol": 0.54}, "agreement_between_methods": "The three methods agree on the sign. They span 0.12 eV, or 20% of their mean size.", "parts_in_r²SCAN_eV": {"initial_state": 0.74, "screening": -0.12}, "alignment_and_images_included_in_r²SCAN_eV": 0.26, "reference_sites_in_r²SCAN": [{"neighbours": "4 P at 2.36 Å", "Bader_charge_e": 0.8}]}, {"line": "P 2p", "atom": "P3", "which": "of the P at and around the defect, the one with the largest initial-state shift, which is bonded to the defect's own P", "neighbours_in_r²SCAN": "1 P at 2.19 Å and 3 Ga at 2.35 to 2.45 Å", "Bader_charge_in_r²SCAN_e": -0.58, "against": "the line of P in the perfect crystal", "shift_eV": {"r²SCAN": 0.7, "HSE06": 0.72, "PBEsol": 0.64}, "agreement_between_methods": "The three methods agree on the sign. They span 0.08 eV, or 12% of their mean size.", "parts_in_r²SCAN_eV": {"initial_state": 0.79, "screening": -0.09}, "alignment_and_images_included_in_r²SCAN_eV": 0.26, "reference_sites_in_r²SCAN": [{"neighbours": "4 Ga at 2.36 Å", "Bader_charge_e": -0.8}]}], "structure_in_r²SCAN": {"shape": "One P lies between the sites, with 2 P at 2.19 Å and 1 Ga at 2.22 Å. Of the host's other atoms, these have drawn apart: Ga–P from 2.36 to 3.26 Å and Ga–P from 2.36 to 3.27 Å.", "largest_force_eV_per_Å": 0.02, "triplet_above_the_closed_shell_at_this_structure_and_k_point_eV": 1.76, "primitive_cell_Å": ["2.7260 -2.7260 0.0000", "-2.7260 0.0000 -2.7260", "2.7260 2.7260 0.0000"], "supercell_matrix": [[-3, -6, -3], [-3, 0, 3], [-3, 0, -3]], "nearest_image_Å": 16.4}, "run_times": ["r²SCAN relaxation in VASP, with core levels and a triplet's single point (217 atoms): 2,093 s on 16 vCPUs (AMD EPYC).", "r²SCAN relaxation of the perfect cell in VASP, with core levels (216 atoms): 505 s on 16 vCPUs (AMD EPYC).", "r²SCAN single point in VASP, and its Bader charges in critic2, 2 runs (216 to 217 atoms): 807 to 823 s each on 16 vCPUs (AMD EPYC, Intel Xeon).", "r²SCAN single points without a core hole and with each, in VASP, from a semilocal warm-up, 4 runs (216 to 217 atoms): 912 to 1,887 s each on 16 vCPUs (AMD EPYC, Intel Xeon).", "HSE06 single point without a core hole, in VASP, from a semilocal warm-up, 4 runs (216 to 217 atoms): 1,373 to 2,144 s each on 16 vCPUs (AMD EPYC, Intel Xeon).", "HSE06 single point with a core hole, in VASP, from a semilocal warm-up, 5 runs (216 to 217 atoms): 1,639 to 2,580 s each on 16 vCPUs (AMD EPYC).", "PBEsol single points without a core hole and with each, in VASP, from a semilocal warm-up, 4 runs (216 to 217 atoms): 366 to 1,214 s each on 16 vCPUs (AMD EPYC).", "PBEsol single point without a core hole, in VASP, from a semilocal warm-up (216 atoms): 176 s on 16 vCPUs (Intel Xeon)."]}